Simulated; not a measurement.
{"material": "SnSSe (Se–Sn–S from the bottom) on GaSe, parallel", "series": ["One layer on GaSe, parallel, on a common lattice: the upper layer changes", "SnSSe (Se–Sn–S from the bottom) on one layer, parallel, on a common lattice: the lower layer changes"], "method": "Plane-wave PAW DFT in VASP, with static nuclei and a dipole correction, for a free-standing stack. It's relaxed in r²SCAN+rVV10 at 480 eV and 12×12 k-points, and again in each of rev-vdW-DF2, optB86b-vdW and LDA, on that method's own lattice. The layers are strained to one lattice, at which their tensions cancel, so there is no moiré. HSE06-D3(BJ) gives single points on the r²SCAN+rVV10 structures, at 350 eV and 9×9 k-points. Levels are generalised Kohn–Sham ones, on the mesh and the lines of symmetry, or for HSE06 on its mesh and at the main method's edges and valleys. Spin–orbit coupling is left out unless it's named, and starts with spin were tried in r²SCAN+rVV10. Each layer's type of structure is assumed, and it may never have been made in that form. The whole upper layer is shifted along the cell's long diagonal, and at each shift only its mean place in the plane is held. Each stacking keeps its symmetry, which in the hollows is threefold. Barriers and stresses are read from a Fourier series through those energies and slopes. Real bilayers switch by moving their walls, so the barrier gives no coercive field. The FFT grids are set by hand, so that compared runs share them, and VASP warns wherever one is under its accurate size.", "definitions": "In the eclipsed stacking the facing anions lie over each other, and the hollow ones are a third and two thirds of the cell's long diagonal from it. A stacking's letters are its planes' sites from the bottom, with capitals for the anions and a space between layers. Two layers are parallel if the sites run the same way from the first plane of each to its second. The binding energy is against the layers alone on the same lattice, per area of one interface, and a spacing is between the facing planes of atoms. The potential's step is the electrostatic potential in the vacuum above less that below, and so is positive where the dipole points up. An electron's vacuum level is that much higher below than above. The polarisation is the dipole per area, which is ε₀ times the step. The moved electrons are those that cross the middle of a gap as the layers are put together.", "known_errors": ["Against measurements, r²SCAN+rVV10's mean absolute error, as a share of their mean, is 16% for the steps of BN's and four dichalcogenides' parallel stacks of 2 to 6 layers (chiefly Wang et al., arXiv:2108.07659, and Cao et al., arXiv:2407.20303; 14 values, mostly too low; 18% in changes between like cases, with 13 of 16 the right way; mark met); 2.8% for a BN bilayer's steps up to 1.7 GPa (arXiv:2609.30491; 5 values, mostly too high; 13% in changes between like cases, with 10 of 10 the right way; mark met); 6% for the splittings at K between the layers of WSe₂ (2 values; 36% in changes between like cases, with 1 of 1 the right way; mark met); 7% for bilayers' shear modes (10 values, mostly too low; 29% in changes between like cases, with 4 of 4 the right way; mark met); 6% for their breathing modes (7 values, mostly too low; 48% in changes between like cases, with 5 of 5 the right way; mark met); 51% for a shear wall's width in WS₂ (Weston et al., arXiv:1911.12664, who don't define it; 1 value, too high; mark missed); 0.3% for hexagonal layers' lattice constants, against their bulk crystals' (11 values, mostly too high; 2.2% in changes between like cases, with 53 of 53 the right way; mark met); 1.6% for the distances between layers' middles, against their bulk crystals' (13 values, mostly too high; 3.4% in changes between like cases, with 67 of 67 the right way; mark met). The marks are our own, and were set beforehand.", "Barriers and binding energies weren't checked against measurements. In an early sample of these bilayers, the bridge's energy differs from the RPA's by 6% (40 cases, and 30% at worst) in r²SCAN+rVV10, and by 77% (40 cases, mostly above, and 124% at worst) in HSE06-D3(BJ). Neither the RPA nor HSE06-D3(BJ) has its own spacings, on which that energy depends steeply.", "The LDA has no long-range dispersion. Its binding energies in an early sample of bilayers differ from r²SCAN+rVV10's by 34% (144 cases, mostly below, and 50% at worst).", "In an early sample, Quantum ESPRESSO differs from VASP by 7% (47 cases, mostly below, and at worst −9.9 against +1.9 mV) in the step, and 11% (56 cases, mostly below, and 18% at worst) in the bridge's energy. Each such percentage is the sum of the differences' sizes over the sum of the values'. A later case can differ by more than the sample's worst.", "A Janus layer's own step differs between the codes through Quantum ESPRESSO's potentials, which were made for PBE. In one MoSSe layer its step is 11% under VASP's with PseudoDojo's and 5% over with SG15's, while harder potentials move VASP's by under 2%.", "Band edges and gaps weren't checked against measurements. These methods' gaps, HSE06's included, are usually under a free layer's quasiparticle gap."], "layers_from_the_bottom": [{"layer": "GaSe", "structure": "of GaSe's type", "r²SCAN+rVV10": {"own_lattice_constant_A": 3.751, "strain_percent": -0.19, "size_of_its_own_step_V": 0.0}}, {"layer": "SnSSe (Se–Sn–S from the bottom)", "structure": "octahedral (T)", "r²SCAN+rVV10": {"own_lattice_constant_A": 3.736, "strain_percent": 0.21, "size_of_its_own_step_V": 0.302}}], "symmetry": "The two hollow stackings aren't related by symmetry, so they can differ in energy, and their dipoles needn't be opposite.", "lattice_constant_A": {"r²SCAN+rVV10": 3.744, "rev-vdW-DF2": 3.771, "optB86b-vdW": 3.762, "LDA": 3.702}, "binding_energy_in_the_lower_hollow_meV_per_A2": {"r²SCAN+rVV10": 15.36, "LDA": 10.29}, "stackings": {"first hollow": {"sites": "AbbA BcA", "spacing_A": {"r²SCAN+rVV10": 3.265, "rev-vdW-DF2": 3.156, "optB86b-vdW": 3.159, "LDA": 3.03}, "potential's_step_mV": {"r²SCAN+rVV10": -355.7, "rev-vdW-DF2": -427.7, "optB86b-vdW": -421.2, "LDA": -391.8, "HSE06-D3(BJ)": -355.9}, "upward_force_left_on_the_upper_layer_eV_per_A_per_cell": {"HSE06-D3(BJ)": -0.093}, "electrons_moved_up_1e12_per_cm2": {"r²SCAN+rVV10": [1.78]}, "shear_mode_of_rigid_layers_per_cm": {"r²SCAN+rVV10": 14.0, "optB86b-vdW": 14.5, "LDA": 15.4}, "breathing_mode_of_rigid_layers_per_cm": {"r²SCAN+rVV10": 26.8, "rev-vdW-DF2": 27.4, "optB86b-vdW": 27.5, "LDA": 28.6}, "gap_eV": {"r²SCAN+rVV10": 0.929, "rev-vdW-DF2": 0.635, "rev-vdW-DF2 with spin–orbit coupling": 0.62, "optB86b-vdW": 0.664, "LDA": 0.625, "HSE06": 1.37}, "valence_and_conduction_edges_against_the_vacuum_above_eV": {"r²SCAN+rVV10": [-6.32, -5.391], "rev-vdW-DF2": [-6.303, -5.668], "rev-vdW-DF2 with spin–orbit coupling": [-6.284, -5.664], "optB86b-vdW": [-6.268, -5.604], "LDA": [-6.223, -5.598], "HSE06": [-6.576, -5.206]}, "their_places": {"r²SCAN+rVV10": ["0.21 of the way from Γ to K, with 89% and 11% on the layers from the bottom", "M, with 3% and 97% on the layers from the bottom"], "rev-vdW-DF2 with spin–orbit coupling": ["0.21 of the way from Γ to K, with 81% and 19% on the layers from the bottom", "M, with 4% and 96% on the layers from the bottom"], "HSE06": ["0.21 of the way from Γ to K, with 89% and 11% on the layers from the bottom", "M, with 3% and 97% on the layers from the bottom"]}}, "second hollow": {"sites": "AbbA CaB", "energy_over_the_first_hollow_meV_per_cell": {"r²SCAN+rVV10": 3.83, "LDA": 6.22, "HSE06-D3(BJ)": 2.99}, "spacing_A": {"r²SCAN+rVV10": 3.263, "rev-vdW-DF2": 3.146, "optB86b-vdW": 3.151, "LDA": 3.01}, "potential's_step_mV": {"r²SCAN+rVV10": -311.1, "rev-vdW-DF2": -360.5, "optB86b-vdW": -356.8, "LDA": -312.7, "HSE06-D3(BJ)": -316.7}, "upward_force_left_on_the_upper_layer_eV_per_A_per_cell": {"HSE06-D3(BJ)": -0.091}, "electrons_moved_up_1e12_per_cm2": {"r²SCAN+rVV10": [0.43]}, "shear_mode_of_rigid_layers_per_cm": {"r²SCAN+rVV10": 13.6, "optB86b-vdW": 14.4, "LDA": 15.5}, "breathing_mode_of_rigid_layers_per_cm": {"r²SCAN+rVV10": 25.7, "rev-vdW-DF2": 26.0, "optB86b-vdW": 26.1, "LDA": 26.6}, "gap_eV": {"r²SCAN+rVV10": 0.858, "rev-vdW-DF2": 0.539, "rev-vdW-DF2 with spin–orbit coupling": 0.521, "optB86b-vdW": 0.572, "LDA": 0.503, "HSE06": 1.309}, "valence_and_conduction_edges_against_the_vacuum_above_eV": {"r²SCAN+rVV10": [-6.279, -5.422], "rev-vdW-DF2": [-6.243, -5.704], "rev-vdW-DF2 with spin–orbit coupling": [-6.22, -5.7], "optB86b-vdW": [-6.211, -5.639], "LDA": [-6.148, -5.645], "HSE06": [-6.541, -5.232]}, "their_places": {"r²SCAN+rVV10": ["0.21 of the way from Γ to K, with 89% and 11% on the layers from the bottom", "M, with 1% and 99% on the layers from the bottom"], "rev-vdW-DF2 with spin–orbit coupling": ["0.21 of the way from Γ to K, with 84% and 16% on the layers from the bottom", "M, with 2% and 98% on the layers from the bottom"], "HSE06": ["0.21 of the way from Γ to K, with 90% and 10% on the layers from the bottom", "M, with 1% and 99% on the layers from the bottom"]}}, "bridge": {"sites": "midway between the hollows", "energy_over_the_first_hollow_meV_per_cell": {"r²SCAN+rVV10": 15.51, "LDA": 18.32, "HSE06-D3(BJ)": 23.18}, "spacing_A": {"r²SCAN+rVV10": 3.375, "LDA": 3.154}, "potential's_step_mV": {"r²SCAN+rVV10": -336.1, "LDA": -358.8, "HSE06-D3(BJ)": -339.0}, "upward_force_left_on_the_upper_layer_eV_per_A_per_cell": {"HSE06-D3(BJ)": -0.089}}, "eclipsed": {"sites": "AbbA AbC", "energy_over_the_first_hollow_meV_per_cell": {"r²SCAN+rVV10": 68.93, "LDA": 65.74, "HSE06-D3(BJ)": 109.51}, "spacing_A": {"r²SCAN+rVV10": 3.9, "rev-vdW-DF2": 3.806, "optB86b-vdW": 3.802, "LDA": 3.743}, "potential's_step_mV": {"r²SCAN+rVV10": -341.0, "rev-vdW-DF2": -408.6, "optB86b-vdW": -404.1, "LDA": -364.0, "HSE06-D3(BJ)": -345.3}, "upward_force_left_on_the_upper_layer_eV_per_A_per_cell": {"HSE06-D3(BJ)": -0.077}}}, "sliding_between_the_hollows": {"change_in_the_step_from_the_first_to_the_second_mV": {"r²SCAN+rVV10": 44.6, "rev-vdW-DF2": 67.1, "optB86b-vdW": 64.3, "LDA": 79.1, "HSE06-D3(BJ)": 39.2}, "half_the_change_in_polarisation_pC_per_m": {"r²SCAN+rVV10": 0.198, "rev-vdW-DF2": 0.297, "optB86b-vdW": 0.285, "LDA": 0.35, "HSE06-D3(BJ)": 0.173}, "methods_agree_on_that_change's_sign": "yes", "methods_agree_on_the_lower_hollow": "yes", "barrier_from_the_lower_hollow_meV_per_cell": {"r²SCAN+rVV10": 15.62, "LDA": 18.74}, "barrier_from_the_lower_hollow_meV_per_A2": {"r²SCAN+rVV10": 1.287, "LDA": 1.579}, "barrier_from_the_higher_hollow_meV_per_cell": {"r²SCAN+rVV10": 11.79, "LDA": 12.52}, "largest_shear_stress_out_of_the_lower_hollow_MPa": {"r²SCAN+rVV10": 285.0, "LDA": 330.0}}, "r²SCAN+rVV10_along_the_long_diagonal": {"shift_from_the_eclipsed_stacking_A": [0.0, 1.081, 2.162, 2.702, 3.242, 3.783, 4.323, 5.404], "energy_meV_per_cell": [68.93, 42.93, 0.0, 8.11, 15.51, 11.18, 3.83, 44.28], "spacing_A": [3.9, 3.623, 3.265, 3.322, 3.375, 3.329, 3.263, 3.634], "potential's_step_mV": [-341.0, -343.9, -355.7, -350.0, -336.1, -320.0, -311.1, -334.6]}, "r²SCAN+rVV10_structure_in_the_first_hollow": {"cell_A": [[3.2423, -1.872, 0.0], [3.2423, 1.872, 0.0], [0.0, 0.0, 26.0]], "fractional_positions": {"Se": "0.0000 0.0000 0.2877; 0.0000 0.0000 0.4709; 0.3333 0.3333 0.5965", "Ga": "0.3333 0.3333 0.3325; 0.3333 0.3333 0.4261", "Sn": "0.6667 0.6667 0.6580", "S": "0.0000 0.0000 0.7135"}}, "run_times": ["r²SCAN+rVV10 relaxation in VASP, 10 runs (3 to 4 atoms): 117 to 407 s each on 8 vCPUs (AMD EPYC, Intel Xeon).", "r²SCAN+rVV10 relaxation in VASP, 10 runs (4 to 7 atoms): 359 to 1,321 s each on 16 vCPUs (AMD EPYC, Intel Xeon).", "r²SCAN+rVV10 single point and bands in VASP, 2 runs (7 atoms): 237 to 802 s each on 32 vCPUs (AMD EPYC).", "r²SCAN+rVV10 single points in VASP, 2 runs (7 atoms): 758 to 975 s each on 16 vCPUs (AMD EPYC, Intel Xeon).", "rev-vdW-DF2 relaxation in VASP, 13 runs (3 to 7 atoms): 62 to 414 s each on 8 vCPUs (AMD EPYC, Intel Xeon).", "rev-vdW-DF2 relaxation in VASP, 5 runs (7 atoms): 348 to 561 s each on 16 vCPUs (AMD EPYC, Intel Xeon).", "rev-vdW-DF2 single point and bands in VASP, 2 runs (7 atoms): 150 to 173 s each on 16 vCPUs (AMD EPYC).", "rev-vdW-DF2 single point and bands with spin–orbit coupling in VASP, 2 runs (7 atoms): 497 to 601 s each on 32 vCPUs (AMD EPYC).", "rev-vdW-DF2 single points in VASP, 2 runs (7 atoms): 348 to 915 s each on 8 vCPUs (AMD EPYC).", "optB86b-vdW relaxation in VASP, 13 runs (3 to 7 atoms): 57 to 385 s each on 8 vCPUs (AMD EPYC, Intel Xeon).", "optB86b-vdW relaxation in VASP, 5 runs (7 atoms): 341 to 444 s each on 16 vCPUs (AMD EPYC).", "optB86b-vdW single point and bands in VASP, 2 runs (7 atoms): 129 to 186 s each on 16 vCPUs (AMD EPYC).", "optB86b-vdW single points in VASP, 2 runs (7 atoms): 603 to 636 s each on 8 vCPUs (AMD EPYC, Intel Xeon).", "LDA relaxation in VASP, 13 runs (3 to 7 atoms): 21 to 229 s each on 8 vCPUs (AMD EPYC, Intel Xeon).", "LDA relaxation in VASP, 5 runs (7 atoms): 354 to 582 s each on 16 vCPUs (AMD EPYC).", "LDA single point and bands in VASP, 2 runs (7 atoms): 203 to 223 s each on 16 vCPUs (AMD EPYC).", "LDA single points in VASP, 2 runs (7 atoms): 316 to 439 s each on 8 vCPUs (Intel Xeon).", "HSE06-D3(BJ) single point in VASP, 4 runs (7 atoms): 1,215 to 3,027 s each on 32 vCPUs (AMD EPYC, Intel Xeon).", "r²SCAN+rVV10 single points with spin in VASP, 2 runs (7 atoms): 683 to 701 s each on 16 vCPUs (AMD EPYC, Intel Xeon).", "r²SCAN+rVV10 single points of the layers, together and alone, in VASP, 2 runs (7 atoms): 355 to 431 s each on 16 vCPUs (AMD EPYC).", "r²SCAN+rVV10 relaxation in VASP (7 atoms): 875 s on 32 vCPUs (AMD EPYC)."]}